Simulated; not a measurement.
{"material": "Al(111) on TiN(001) (rock salt structure)", "family": "metal films on ceramics with which they would react", "design": {"metal": "Al(111)", "substrate": "TiN(001)"}, "interface": "Al(111) on TiN(001) (rock salt structure)", "metal_structure": "fcc", "model": "A clean film on a clean face, at 0 K. It is strained to a common cell with at least six of its atoms to a layer, and never to a smaller one or a multiple of that, even where the two lattices match, so it usually meets the face at many different sites. The work of adhesion is the work to part them, or twice the metal's surface energy if that is less. The contact angle follows from it by the Young–Dupré equation.", "method": "r²SCAN+rVV10 with PAW at 450 eV, in the DFT code. The learned potential PET-MAD searched for the face's reconstruction and the film's placing, and DFT relaxed the lowest that it found, with the ceramic's lower half held and the film's outer layers rigid. There is no dipole correction. Each material's crystal and surface energy, and an insulator's band edges, were calculated once beforehand, and aren't among this design's timed runs.", "check_against_measurements": {"summary": "This method failed its check. On 45 pairs that would react, changes in the work of adhesion were 1.3 J/m² from those of liquid drops, mostly read at second hand, where 0.45 was allowed and predicting none gives 0.94. Under half of the large changes had the right sign. The drops' works were divided by 0.78, for temperature. A real drop lies on the products of its reaction, while this film lies on the unreacted crystal. The angle was not scored, and the height and any barrier are unchecked.", "properties": {}}, "work_of_adhesion_J_per_m2": 1.28, "work_to_part_J_per_m2": 1.28, "work_to_part_before_sides_relax_J_per_m2": 1.9, "work_to_part_by_PET_MAD_J_per_m2": 0.76, "given_back_as_sides_relax_J_per_m2": {"film": 0.32, "ceramic": 0.3}, "contact_angle_degrees": 76, "metal_surface_energy_J_per_m2": 1.03, "ceramic_surface_energy_mean_of_both_faces_J_per_m2": 1.86, "first_layer_above_highest_ceramic_atom_angstrom": 2.43, "first_layer_to_nearest_ceramic_atom": {"Al–Ti": {"least_angstrom": 2.73, "mean_angstrom": 2.89, "film_atoms": 14, "film_atoms_near_the_least": 14, "near_means_within_angstrom": 0.35}, "Al–N": {"least_angstrom": 2.02, "mean_angstrom": 2.74, "film_atoms": 14, "film_atoms_near_the_least": 5, "near_means_within_angstrom": 0.35}}, "in_the_top_angstrom_of_a_cell_of_the_bare_face": "1 N and 1 Ti", "area_angstrom2": 98.2, "film_principal_strains": [0.0591, -0.0391], "angle_as_laid_between_film_shortest_in_plane_bond_and_face_shortest_repeat_degrees": 13.0, "k_mesh": [3, 3, 1], "structure_relaxed_by_PET_MAD": {"cell_angstrom": [[2.988, 8.963, 0.0], [-8.963, 5.975, 0.0], [0.0, 0.0, 27.029]], "elements": ["Ti", "Ti", "Ti", "Ti", "Ti", "Ti", "Ti", "Ti", "Ti", "Ti", "Ti", "N", "N", "N", "N", "N", "N", "N", "N", "N", "N", "N", "Ti", "Ti", "Ti", "Ti", "Ti", "Ti", "Ti", "Ti", "Ti", "Ti", "Ti", "N", "N", "N", "N", "N", "N", "N", "N", "N", "N", "N", "Ti", "Ti", "Ti", "Ti", "Ti", "Ti", "Ti", "Ti", "Ti", "Ti", "Ti", "N", "N", "N", "N", "N", "N", "N", "N", "N", "N", "N", "Ti", "Ti", "Ti", "Ti", "Ti", "Ti", "Ti", "Ti", "Ti", "Ti", "Ti", "N", "N", "N", "N", "N", "N", "N", "N", "N", "N", "N", "Al", "Al", "Al", "Al", "Al", "Al", "Al", "Al", "Al", "Al", "Al", "Al", "Al", "Al", "Al", "Al", "Al", "Al", "Al", "Al", "Al", "Al", "Al", "Al", "Al", "Al", "Al", "Al", "Al", "Al", "Al", "Al", "Al", "Al", "Al", "Al", "Al", "Al", "Al", "Al", "Al", "Al", "Al", "Al", "Al", "Al", "Al", "Al", "Al", "Al", "Al", "Al", "Al", "Al", "Al", "Al"], "positions_angstrom": [[-4.482, 7.469, 5.66], [-4.482, 10.456, 5.66], [-4.482, 13.444, 5.66], [-1.494, 4.481, 5.66], [-1.494, 7.469, 5.66], [-1.494, 10.456, 5.66], [-4.482, 4.481, 5.66], [-7.469, 7.469, 5.66], [1.494, 4.481, 5.66], [1.494, 7.469, 5.66], [-1.494, 1.493, 5.66], [-5.976, 8.963, 5.5], [-5.976, 11.95, 5.5], [2.987, 8.963, 5.5], [-2.988, 5.975, 5.5], [-2.988, 8.963, 5.5], [-2.988, 11.95, 5.5], [-5.976, 5.975, 5.5], [-0.0, 2.987, 5.5], [-0.0, 5.975, 5.5], [-0.0, 8.963, 5.5], [-2.988, 2.987, 5.5], [-5.975, 5.975, 7.657], [-5.975, 8.963, 7.657], [-5.975, 11.95, 7.657], [-2.988, 2.988, 7.657], [-2.988, 5.975, 7.657], [-2.988, 8.963, 7.657], [-2.988, 11.95, 7.657], [0.0, 0.0, 7.657], [-0.0, 2.988, 7.657], [-0.0, 5.975, 7.657], [0.0, 8.963, 7.657], [-4.482, 7.469, 7.657], [-4.482, 10.457, 7.657], [-4.482, 13.444, 7.657], [-1.494, 4.481, 7.657], [-1.494, 7.469, 7.657], [-1.494, 10.457, 7.657], [-4.482, 4.481, 7.657], [-7.469, 7.469, 7.657], [1.494, 4.481, 7.657], [1.494, 7.469, 7.657], [-1.494, 1.494, 7.657], [-4.478, 7.476, 9.746], [-4.489, 10.455, 9.745], [-4.487, 13.442, 9.746], [-1.477, 4.49, 9.794], [-1.491, 7.474, 9.798], [-1.489, 10.456, 9.748], [-4.48, 4.494, 9.742], [-7.473, 7.477, 9.803], [1.482, 4.477, 9.802], [1.486, 7.467, 9.794], [-1.485, 1.496, 9.764], [-5.979, 8.961, 9.801], [-5.982, 11.947, 9.792], [0.003, -0.002, 9.813], [-2.978, 5.98, 9.793], [-2.98, 8.968, 9.811], [-2.983, 11.951, 9.805], [-5.978, 5.978, 9.806], [0.004, 2.986, 9.823], [0.002, 5.977, 9.798], [0.004, 8.962, 9.805], [-2.98, 2.996, 9.8], [-5.938, 5.907, 11.889], [-5.902, 8.956, 11.898], [-5.912, 11.94, 11.867], [-3.019, 2.984, 11.858], [-3.056, 6.012, 11.874], [-3.018, 9.036, 11.922], [-2.983, 11.961, 11.898], [2.995, 8.945, 11.896], [-0.032, 2.942, 11.965], [-0.002, 5.965, 11.902], [-0.007, 9.03, 11.891], [-4.472, 7.47, 11.826], [-4.468, 10.474, 11.832], [-4.475, 13.434, 11.833], [-1.515, 4.486, 11.917], [-1.513, 7.5, 11.928], [-1.487, 10.481, 11.85], [-4.478, 4.473, 11.833], [-7.444, 7.446, 11.947], [1.513, 4.464, 11.921], [1.5, 7.472, 11.918], [-1.499, 1.49, 11.865], [-3.496, 3.26, 14.856], [-3.892, 6.118, 14.698], [-7.222, 7.532, 13.932], [-0.687, 2.362, 14.797], [-1.543, 7.501, 13.925], [-4.872, 8.854, 14.659], [-7.511, 10.416, 13.934], [-1.468, 4.708, 13.9], [-2.633, 10.511, 14.624], [-5.278, 11.769, 14.714], [1.316, 7.262, 13.893], [-6.095, 4.521, 14.679], [-5.737, 14.601, 14.892], [0.127, 9.551, 14.821], [-2.329, 2.136, 17.029], [-2.931, 4.925, 16.963], [-5.766, 6.027, 16.953], [-8.507, 7.129, 17.019], [-0.868, 6.68, 16.674], [-3.604, 7.679, 16.888], [-6.415, 8.776, 16.937], [-0.221, 3.956, 16.894], [-1.528, 9.394, 16.947], [-4.258, 10.425, 16.899], [-7.065, 11.541, 16.802], [-2.165, 12.184, 17.001], [-4.856, 13.217, 16.986], [1.307, 8.292, 16.93], [-1.212, 0.929, 19.225], [-1.852, 3.704, 19.225], [-4.626, 4.771, 19.225], [-7.4, 5.838, 19.225], [0.282, 5.411, 19.225], [-2.492, 6.478, 19.225], [-5.266, 7.545, 19.225], [-8.041, 8.612, 19.225], [-0.358, 8.185, 19.225], [-3.132, 9.252, 19.225], [-5.907, 10.319, 19.225], [-0.998, 10.959, 19.225], [-3.773, 12.026, 19.225], [-6.547, 13.093, 19.225], [-3.488, 3.49, 21.529], [-4.128, 6.264, 21.529], [-6.903, 7.332, 21.529], [-0.714, 2.423, 21.529], [-1.994, 7.972, 21.529], [-4.769, 9.039, 21.529], [-7.543, 10.106, 21.529], [-1.354, 5.198, 21.529], [-2.634, 10.746, 21.529], [-5.409, 11.813, 21.529], [0.78, 6.905, 21.529], [-6.262, 4.557, 21.529], [-6.049, 14.587, 21.529], [0.14, 9.679, 21.529]]}, "structure_relaxed_by_DFT": {"cell_angstrom": [[2.988, 8.963, 0.0], [-8.963, 5.975, 0.0], [0.0, 0.0, 27.029]], "elements": ["Ti", "Ti", "Ti", "Ti", "Ti", "Ti", "Ti", "Ti", "Ti", "Ti", "Ti", "N", "N", "N", "N", "N", "N", "N", "N", "N", "N", "N", "Ti", "Ti", "Ti", "Ti", "Ti", "Ti", "Ti", "Ti", "Ti", "Ti", "Ti", "N", "N", "N", "N", "N", "N", "N", "N", "N", "N", "N", "Ti", "Ti", "Ti", "Ti", "Ti", "Ti", "Ti", "Ti", "Ti", "Ti", "Ti", "N", "N", "N", "N", "N", "N", "N", "N", "N", "N", "N", "Ti", "Ti", "Ti", "Ti", "Ti", "Ti", "Ti", "Ti", "Ti", "Ti", "Ti", "N", "N", "N", "N", "N", "N", "N", "N", "N", "N", "N", "Al", "Al", "Al", "Al", "Al", "Al", "Al", "Al", "Al", "Al", "Al", "Al", "Al", "Al", "Al", "Al", "Al", "Al", "Al", "Al", "Al", "Al", "Al", "Al", "Al", "Al", "Al", "Al", "Al", "Al", "Al", "Al", "Al", "Al", "Al", "Al", "Al", "Al", "Al", "Al", "Al", "Al", "Al", "Al", "Al", "Al", "Al", "Al", "Al", "Al", "Al", "Al", "Al", "Al", "Al", "Al"], "positions_angstrom": [[-4.482, 7.469, 5.66], [-4.482, 10.456, 5.66], [-4.482, 13.444, 5.66], [-1.494, 4.481, 5.66], [-1.494, 7.469, 5.66], [-1.494, 10.456, 5.66], [-4.482, 4.481, 5.66], [-7.469, 7.469, 5.66], [1.494, 4.481, 5.66], [1.494, 7.469, 5.66], [-1.494, 1.493, 5.66], [-5.976, 8.963, 5.5], [-5.976, 11.95, 5.5], [2.987, 8.963, 5.5], [-2.988, 5.975, 5.5], [-2.988, 8.963, 5.5], [-2.988, 11.95, 5.5], [-5.976, 5.975, 5.5], [-0.0, 2.987, 5.5], [-0.0, 5.975, 5.5], [-0.0, 8.963, 5.5], [-2.988, 2.987, 5.5], [-5.975, 5.975, 7.657], [-5.975, 8.963, 7.657], [-5.975, 11.95, 7.657], [-2.988, 2.988, 7.657], [-2.988, 5.975, 7.657], [-2.988, 8.963, 7.657], [-2.988, 11.95, 7.657], [0.0, 0.0, 7.657], [0.0, 2.988, 7.657], [0.0, 5.975, 7.657], [0.0, 8.963, 7.657], [-4.482, 7.469, 7.657], [-4.482, 10.457, 7.657], [-4.482, 13.444, 7.657], [-1.494, 4.481, 7.657], [-1.494, 7.469, 7.657], [-1.494, 10.457, 7.657], [-4.482, 4.481, 7.657], [-7.469, 7.469, 7.657], [1.494, 4.481, 7.657], [1.494, 7.469, 7.657], [-1.494, 1.494, 7.657], [-4.482, 7.465, 9.753], [-4.486, 10.46, 9.744], [-4.482, 13.443, 9.753], [-1.482, 4.484, 9.802], [-1.503, 7.471, 9.807], [-1.495, 10.456, 9.753], [-4.479, 4.481, 9.751], [-7.463, 7.46, 9.814], [1.486, 4.471, 9.81], [1.483, 7.459, 9.809], [-1.484, 1.49, 9.756], [-5.977, 8.959, 9.79], [-5.981, 11.948, 9.791], [-0.001, -0.006, 9.808], [-2.987, 5.973, 9.785], [-2.988, 8.967, 9.792], [-2.986, 11.95, 9.793], [-5.977, 5.969, 9.802], [0.001, 2.98, 9.809], [-0.002, 5.973, 9.793], [-0.001, 8.962, 9.791], [-2.984, 2.987, 9.798], [-5.95, 5.902, 11.892], [-5.905, 8.954, 11.856], [-5.903, 11.948, 11.847], [-3.007, 2.978, 11.862], [-3.063, 5.986, 11.84], [-3.027, 9.036, 11.875], [-2.979, 11.954, 11.893], [2.985, 8.932, 11.886], [-0.025, 2.911, 11.889], [-0.006, 5.96, 11.857], [-0.005, 9.034, 11.852], [-4.474, 7.465, 11.812], [-4.485, 10.472, 11.815], [-4.491, 13.434, 11.828], [-1.506, 4.488, 11.939], [-1.517, 7.495, 11.929], [-1.488, 10.465, 11.827], [-4.467, 4.468, 11.817], [-7.442, 7.441, 11.947], [1.504, 4.459, 11.933], [1.478, 7.456, 11.95], [-1.496, 1.477, 11.858], [-3.544, 3.342, 14.688], [-4.005, 6.137, 14.569], [-7.128, 7.5, 13.978], [-0.706, 2.29, 14.623], [-1.644, 7.583, 13.943], [-4.769, 8.851, 14.536], [-7.527, 10.332, 13.98], [-1.416, 4.797, 13.989], [-2.592, 10.522, 14.505], [-5.245, 11.702, 14.622], [1.208, 7.15, 13.988], [-6.176, 4.546, 14.536], [-5.778, 14.557, 14.768], [0.11, 9.608, 14.655], [-2.328, 2.179, 16.876], [-2.92, 4.949, 16.812], [-5.816, 6.113, 16.776], [-8.503, 7.14, 16.871], [-0.834, 6.664, 16.514], [-3.569, 7.684, 16.766], [-6.485, 8.873, 16.698], [-0.217, 3.965, 16.695], [-1.495, 9.388, 16.822], [-4.233, 10.404, 16.808], [-7.097, 11.611, 16.675], [-2.169, 12.204, 16.851], [-4.842, 13.2, 16.868], [1.292, 8.341, 16.793], [-1.2, 0.924, 19.086], [-1.841, 3.699, 19.086], [-4.615, 4.766, 19.086], [-7.389, 5.833, 19.086], [0.293, 5.406, 19.086], [-2.481, 6.473, 19.086], [-5.255, 7.54, 19.086], [-8.029, 8.607, 19.086], [-0.347, 8.18, 19.086], [-3.121, 9.247, 19.086], [-5.895, 10.314, 19.086], [-0.987, 10.954, 19.086], [-3.761, 12.021, 19.086], [-6.536, 13.088, 19.086], [-3.477, 3.485, 21.39], [-4.117, 6.259, 21.39], [-6.891, 7.326, 21.39], [-0.703, 2.418, 21.39], [-1.983, 7.967, 21.39], [-4.757, 9.034, 21.39], [-7.532, 10.101, 21.39], [-1.343, 5.192, 21.39], [-2.623, 10.741, 21.39], [-5.398, 11.808, 21.39], [0.791, 6.9, 21.39], [-6.251, 4.552, 21.39], [-6.038, 14.582, 21.39], [0.151, 9.674, 21.39]]}, "notes_on_the_results": {"warnings": ["By PET-MAD's energies of known phases, these two would react, by 0.18 eV an atom. This is their contact before any new phase has grown."]}, "run_times": ["search of a film's placings with PET-MAD (144 atoms): 85 s on 16 vCPUs (AMD EPYC).", "r²SCAN+rVV10 relaxation of a slab, 5 runs (56 to 144 atoms): 52 to 758 s each on 16 vCPUs (AMD EPYC, Intel Xeon)."]}